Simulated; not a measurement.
{"formula": "La2MgCoSn", "space_group": "P4/mmm", "property": "Bader charges", "method": {"name": "r²SCAN, with Bader's analysis of the density", "program": "our DFT code", "known_error": "In our tests on over 100 crystals, our DFT code's and VASP's mean charges of an element differed by 0.01 e in the median, and by about 0.3 e at most, in perchlorates, where our DFT code's match a calculation with all the electrons."}, "notes": ["A Bader charge is not an oxidation state: in a salt it's usually smaller, and in an alloy it also counts how the atoms share the space.", "Our own script averages the atoms' charges, and gives any maximum of the density on a bond between two like atoms of a non-metal or metalloid to those atoms.", "Electrons between the atoms, as in an electride, count as an atom's unless the density has a maximum there.", "The values leave out spin–orbit coupling.", "The remaining notes are on the crystal's structure and ground state.", "r²SCAN puts the magnetic metals Cr, Fe and Co too low in energy beside many of their compounds, so one that has been made can seem unstable, most of all where that element is among its competing phases."], "values": {"mean_charges_e": {"La": 1.14, "Mg": 1.38, "Co": -1.96, "Sn": -1.7}, "mean_basin_volumes_Å3": {"La": 24.8, "Mg": 9.3, "Co": 27.1, "Sn": 47.3}}, "structure": {"cell": {"a": 5.15, "c": 5.029}, "sites": [["La", "2e", 0, 0.5, 0.5], ["Mg", "1a", 0, 0, 0], ["Co", "1b", 0, 0, 0.5], ["Sn", "1c", 0.5, 0.5, 0]], "relaxed_in": "r²SCAN", "starting_structure": "a calculated one from the Alexandria database"}, "ground_state": {"method": "r²SCAN", "program": "our DFT code", "energy_above_hull_meV_per_atom": 134, "magnetic_order": "none"}, "run_times": {"this_property": ["Our DFT code, r²SCAN single point with Bader charges (5 atoms, 640 k-points): 13 s on 4 vCPUs (AMD EPYC)."]}}